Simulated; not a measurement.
{"formula": "Sr2Mg5In5", "space_group": "Pmmm", "property": "optical response and colour of a metal", "method": {"name": "r²SCAN", "program": "dft", "known_error": "In our tests on 21 metals, its reflectance near 633 nm missed the measured one by 4 percentage points in the median, but by 19 to 28 in copper, TiN and AuAl₂, and in an earlier test by 38 in VN."}, "notes": ["The spectrum is that of independent particles, without local fields or spin–orbit coupling. The free electrons' damping isn't calculated, but taken as 0.1 eV. The transitions between bands are smeared by 0.1 eV, and their lifetimes, which would smooth peaks and dips, are left out.", "A reflectance is a flat surface's at normal incidence, and the colour is that of its mirror reflection in daylight. They and ε are means over polarisations. The film is free-standing and has that mean ε, and the sunlight is AM1.5G. The sphere is far smaller than the wavelength, and a value for a range is a mean over photon energy. The dip is the lowest clear local minimum from 390 to 750 nm, and its place is only rough.", "The lowest plasmon is taken as the first energy at which ε₁ rises through zero with an ε₂ under 2, or under 5 if that zero is sharp. The strongest peak of energy loss can lie far higher. Over 8 eV ε₁ often grazes zero, so the plasmon can be many eV wide, and another zero could have counted. Its energy hasn't been tested against measurement."], "structure": {"cell": {"a": 4.798, "b": 6.252, "c": 10.928}, "sites": [["Sr", "1a", 0, 0, 0], ["Sr", "1g", 0, 0.5, 0.5], ["Mg", "1d", 0.5, 0, 0.5], ["Mg", "4v", 0.5, 0.2483, 0.2492], ["In", "1f", 0.5, 0.5, 0], ["In", "2q", 0, 0, 0.3298], ["In", "2r", 0, 0.5, 0.1796]], "relaxed_in": "r²SCAN", "starting_structure": "a calculated one from the Alexandria database"}, "values": {"unscreened_plasma_energy_of_free_electrons_eV": 4.82, "least_unscreened_plasma_energy_over_polarisations_eV": 4.51, "polarisation_of_plasmon_and_onset": "along a", "lowest_plasmon_eV": 10.51, "interband_onset_eV": null, "reflectance_percent": {"450 nm": 68, "550 nm": 67, "633 nm": 69, "650 nm": 69}, "permittivity_at_633_nm": {"ε1": -14, "ε2": 19}, "dip_in_reflectance": {"wavelength_nm": 520, "reflectance_percent": 66}, "interband_ε2": {"0.5 eV": 85, "0.75 eV": 52, "1 eV": 41, "1.25 eV": 33, "1.5 eV": 28, "2 eV": 18, "3 eV": 9.4, "5 eV": 2.4}, "plasmonic_quality_−ε1/ε2_at_633_nm": 0.75, "colour_CIELAB": {"L*": 86, "a*": 2, "b*": 0, "C*": 2}, "sunlight_absorbed_by_an_opaque_piece_percent": 28, "daylight_through_a_10_nm_film_percent": 24, "width_of_hyperbolic_range_eV": 0.0, "absorption_of_a_small_sphere_in_water_um2_per_um3": {"400 to 700 nm": 15, "700 to 1350 nm": 4.1}, "mean_interband_ε2_from_800_to_2500_nm": 44}, "ground_state": {"method": "r²SCAN", "program": "dft", "energy_above_hull_meV_per_atom": 86, "magnetic_order": "none"}, "notes_on_the_results": {"notes": ["The free electrons' plasma energy is 4.82 eV (5.3 along a, 4.5 along b and 4.6 along c). The plasmon is given for light polarised along a, where the crystal conducts best. With the transitions between bands, the lowest plasmon lies at 10.51 eV, where that polarisation's ε₁ rises through zero and ε₂, with the free electrons' part, is 0.14.", "For light polarised along a, the ε₂ of the transitions between bands is already over 1 at 0.3 eV, the lowest energy that is looked at, so no onset is given. A clear window, in which it stays under 1 just above the plasmon, is looked for only where the plasmon lies under 5 eV.", "At 633 nm, by axis, ε is −24 + 21i along a, −9.4 + 16i along b and −9.5 + 21i along c. Depending on the polarisation, it reflects 79% along a, 64% along b and 64% along c, a contrast of 15 points.", "The absorption of a small sphere of it in water has no strong, clear peak between 0.5 and 5 eV, but rises to 212 μm² per μm³ by 5 eV. The sphere's plasmon needs ε₁ near −3.5 and a small ε₂."]}, "run_times": {"this_property": ["r²SCAN single point with independent-particle optics (12 atoms, 180 k-points, 90-point k-mesh for the optics, 170 bands, k·p interpolation between the k-points): 2.5 min on 4 vCPUs (AMD EPYC)."]}}